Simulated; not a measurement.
{"formula": "Sc2Au4ZnSn", "space_group": "R-3m", "property": "band gap", "method": {"name": "HSE06, without phonons or spin–orbit coupling", "program": "dft", "known_error": "In our tests HSE06 closed several narrow gaps, of up to 0.3 eV, and an optical one of 0.75 eV. A zero can also be false where the real crystal has a lower symmetry."}, "values": {"band_gap_eV": 0.0, "band_gap_with_spin_orbit_eV": null}, "structure": {"cell": {"a": 4.693, "c": 23.228}, "sites": [["Sc", "6c", 0, 0, 0.2483], ["Au", "6c", 0, 0, 0.1164], ["Au", "6c", 0, 0, 0.3675], ["Zn", "3a", 0, 0, 0], ["Sn", "3b", 0, 0, 0.5]], "relaxed_in": "r²SCAN", "starting_structure": "a calculated one from the Alexandria database"}, "ground_state": {"method": "r²SCAN", "program": "dft", "energy_above_hull_meV_per_atom": 81, "band_gap_eV": 0.0, "band_gap_with_spin_orbit_eV": 0.0, "magnetic_order": "none"}, "notes_on_the_results": {"notes": ["HSE06 with spin–orbit coupling wasn't run, since so plain a metal would have no gap with it either."]}, "run_times": {"this_property": ["HSE06 single point with band energies (8 atoms, 108 k-points, bands at 10 k-points): 38 s on 16 vCPUs (AMD EPYC)."]}}